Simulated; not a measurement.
{"formula": "La2PdPt3Ga2", "space_group": "P3m1", "property": "orbital make-up of the electronic states", "method": {"name": "r²SCAN, with Löwdin's projections of the states", "program": "our DFT code", "known_error": "In our tests on 61 crystals, our DFT code and VASP agreed within 0.05 eV on a centre and 1 point on a share nine times in ten, but another choice of orbitals often changes a share by 10 to 60% of itself, and typically moves a centre by 0.1 eV, or by 0.3 for an early metal's d and 0.7 for a metal's p."}, "notes": ["Our DFT code projects the states on free atoms' orbitals, made orthogonal by Löwdin's method, and our own script averages over energy, so counts and shares are approximate.", "A shell's centre is the mean energy of the middle 80% of its filled states, over all its element's atoms, and its marks are the means around their 10% and 90% points. Its count includes its share of the bonds, so a formally empty shell has one too.", "Energies are from the Fermi level, and states are counted down to −12 eV, or −17 for La 5d, Ga 4s and Ga 4p. A shell may have gaps between its marks, so its centre is a mean and needn't be a level. Weight in a distant band can pull a mark far out, and the centre too.", "Densities of states are of both spins, and are converged to about 5%, except beside narrow peaks and in dips. Those at the Fermi level are averaged over about 0.1 eV, so beside a steep edge they take in its tail.", "The rest of the states lies in shells that aren't named, such as most elements' outer s, or in no orbital, as between the atoms. Most metals' empty p shells aren't projected on, so their neighbours' counts and shares take in part of that weight.", "The d shell of La is wide enough to take in part of the neighbours' states, so its weight in the filled states and at the Fermi level can be too high.", "The f shell of La is empty in the free atom, so its count is mixed in from other states, and its weight in the filled states and at the Fermi level depends much on the projection.", "These states are calculated without spin–orbit coupling, which would split Pt 5d."], "values": {"filled_shells": {"La 5d": {"electrons_per_atom": 2.0, "centre_eV": -2.89, "lower_mark_eV": -6.4, "upper_mark_eV": -0.5}, "La 4f": {"electrons_per_atom": 0.2, "centre_eV": -2.41, "lower_mark_eV": -4.7, "upper_mark_eV": -0.3}, "Pd 4d": {"electrons_per_atom": 9.3, "centre_eV": -3.28, "lower_mark_eV": -4.9, "upper_mark_eV": -2.1}, "Pt 5d": {"electrons_per_atom": 9.0, "centre_eV": -3.49, "lower_mark_eV": -5.1, "upper_mark_eV": -2.1}, "Ga 4s": {"electrons_per_atom": 1.2, "centre_eV": -7.11, "lower_mark_eV": -8.7, "upper_mark_eV": -1.9}, "Ga 4p": {"electrons_per_atom": 2.1, "centre_eV": -3.42, "lower_mark_eV": -5.8, "upper_mark_eV": -0.5}}, "states_at_the_fermi_level_per_eV_per_atom": 0.44, "mean_states_per_eV_per_atom_in_ranges_from_the_fermi_level": {"−1.5 to 0 eV": 0.39, "−0.3 to 0 eV": 0.38, "0 to 0.3 eV": 0.51, "0 to 1.5 eV": 0.59}, "shares_at_the_fermi_level_percent": {"Ga 4p": 30, "La 5d": 28, "Pt 5d": 13, "La 4f": 4, "Pd 4d": 4, "Ga 4s": 3, "the rest": 17}, "states_at_the_fermi_level_per_eV_per_atom_of_its_element": {"La 5d": 0.49, "La 4f": 0.078, "Pd 4d": 0.14, "Pt 5d": 0.16, "Ga 4s": 0.049, "Ga 4p": 0.53}}, "structure": {"cell": {"a": 4.403, "c": 9.871}, "sites": [["La", "1a", 0, 0, 0], ["La", "1b", "1/3", "2/3", 0.4946], ["Pd", "1a", 0, 0, 0.6801], ["Pt", "1a", 0, 0, 0.3221], ["Pt", "1b", "1/3", "2/3", 0.182], ["Pt", "1b", "1/3", "2/3", 0.8079], ["Ga", "1c", "2/3", "1/3", 0.248], ["Ga", "1c", "2/3", "1/3", 0.7549]], "relaxed_in": "r²SCAN", "starting_structure": "a calculated one from the Open Quantum Materials Database"}, "ground_state": {"method": "r²SCAN", "program": "our DFT code", "energy_above_hull_meV_per_atom": 39, "magnetic_order": "none"}, "notes_on_the_results": {"notes": ["Within 1.5 eV of the Fermi level the density of states, per eV and atom and averaged over about 0.1 eV, is highest (0.71) at +1.00 eV. Within 1.5 eV of the Fermi level it is lowest (0.34) at −1.35 eV."]}, "run_times": {"this_property": ["Our DFT code, r²SCAN single point with density of states (8 atoms, 324 k-points, 2,023-point k-mesh for the density of states): 19 s on 16 vCPUs (AMD EPYC)."]}}